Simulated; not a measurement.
{"title": "The residual resistivity of RuAl (CsCl type) with S on sites of Al, 2.8 for each 100 of all its sites, which is 6% of its Al sites", "composition, at.%": {"Ru": 50.0, "Al": 47.2, "S": 2.8}, "the perfect crystal": "RuAl (CsCl type), Pm-3m (221)", "series": ["The residual resistivity of RuAl (CsCl type) with S on sites of Al", "The residual resistivity of RuAl (CsCl type) with defects, about 3 for each 100 of all the crystal's sites", "The residual resistivity of aluminides with S on sites of Al, about 3 for each 100 of all the crystal's sites"], "method": "The Kubo–Greenwood formula, summed by our own script on the levels and velocities of plane-wave PAW DFT in VASP 6.6.1, in r²SCAN, PBEsol and LDA, all on structures that PBEsol relaxed at 400 eV on 2×2×2 k-points. Each method has one self-consistent run on each cell, on 8 other inequivalent k-points, at 400 eV, with a Gaussian smearing of 0.1 eV and the PBE PAW datasets Al, S and Ru. The runs have no spin, and no moments were tried. A periodic cell conducts perfectly by itself, so each one's conductivity, as a mean over directions, was summed with an added scattering rate η of 0.1 to 0.5 eV (a Lorentzian's half width), and fitted to 1/(ρ + aη) + cη. The result is the cells' mean ρ, and the extrapolation is our own. The atoms are at rest, so it leaves out phonons, as well as grain boundaries, surfaces, spin–orbit coupling and localisation beyond the cell.", "structures found by": "Three supercells of different shapes each had 106 Ru and 106 Al sites. In each, 6 random Al atoms were replaced by S. Each cell was shaken and relaxed on the learned potential PET-MAD, and PBEsol then relaxed its atoms and its cell. The disorder is frozen in, and wasn't annealed. We didn't calculate whether the crystal would hold so much, or would hold it in this form, so a real film may instead have other defects, clusters or a second phase.", "our tests": "We compared about 680 of our results with about 3 defects for each 100 sites, in PBEsol, with the dilute limit by another method and program, which they needn't match exactly. In hosts with ample carriers, about 530 defects with no spin gave a median of 0.99 times that limit, with four fifths between 0.78 and 1.22 times, and all between 0.3 and 2.5. Another 70 weak scatterers, whose limit is under 5 µΩ·cm, gave 0.8 to 2.3 times, and 34 that were run with spin 0.2 to 1.9. In semimetals and other hosts with few carriers, 46 gave 0.1 to 3.3 times. That leaves out the cases that we call unresolved and ten whose guests lay in another place, and no larger amount was compared. The functionals share these errors, so their spread is no bound on them.", "lab check": "This method narrowly passed its lab check on crystals. r²SCAN (or PBEsol, for three with moments) was off by a factor of 1.32 on average, where our limit for passing is 1.35, against the measured residual resistivities of 21 crystals with 2 to 26% of vacancies or solutes. It gave 0.6 to 1.3 times the measured value, but 3.5 times for one nitride whose perfect crystal is unstable. It put in the right order all ten pairs that differ only in amount, and whose measured values differ by over 20%. None had interstitials or exchanged atoms, and none was of NiAl, TiN, Ru, Mo, Rh or Ir.", "results": {"r²SCAN": {"the residual resistivity, in µΩ·cm": 9.4, "the same from each cell alone, µΩ·cm": [9.9, 9.1, 9.4], "the same from η of 0.2 to 0.6 eV, µΩ·cm": 10.1, "the same for the perfect crystal, which should give zero, µΩ·cm": 0.2, "states at the Fermi level, per eV and atom": 0.7, "the perfect crystal's states there": 0.78}, "PBEsol": {"the residual resistivity, in µΩ·cm": 9.2, "the same from each cell alone, µΩ·cm": [9.2, 8.8, 9.5], "the same from η of 0.2 to 0.6 eV, µΩ·cm": 9.9, "the same for the perfect crystal, which should give zero, µΩ·cm": 0.2, "states at the Fermi level, per eV and atom": 0.73, "the perfect crystal's states there": 0.81}, "LDA": {"the residual resistivity, in µΩ·cm": 9.2, "the same from each cell alone, µΩ·cm": [9.2, 8.8, 9.6], "the same from η of 0.2 to 0.6 eV, µΩ·cm": 10, "the same for the perfect crystal, which should give zero, µΩ·cm": 0.2, "states at the Fermi level, per eV and atom": 0.73, "the perfect crystal's states there": 0.81}}, "the methods' range, as % of their mean": 2, "the resistivity over the number of defects for each 100 of all the sites, µΩ·cm": {"r²SCAN": 3.3, "PBEsol": 3.3, "LDA": 3.3}, "the relaxed cells, in PBEsol": {"density, g/cm³": 8.11, "the perfect crystal's density, g/cm³": 8.06, "swelling over the perfect crystal with as many sites, % by volume (unsure by 0.5 points or more)": -0.4, "the largest principal strain of any cell against the perfect crystal, at equal volumes, % (unsure by up to 2 points)": 0.2, "rms move of the atoms from their sites, Å": 0.08, "shortest and typical distance from an atom of the first element to the nearest of the second, Å": {"S–S": [3.21, 4.76], "S–Al": [2.92, 2.98], "S–Ru": [2.31, 2.37], "Al–Al": [2.78, 2.89], "Al–Ru": [2.47, 2.56], "Ru–Ru": [2.76, 2.94]}}, "the first cell": {"vectors, Å": [[-0.003, -11.881, 5.959], [2.983, -5.933, -11.904], [14.872, 2.967, 2.965]], "atoms, Å": [["Al", 4.5, -10.48, -7.42], ["Al", 4.47, -16.33, -4.45], ["Al", 4.48, -13.34, -4.46], ["Al", 4.45, -13.37, -1.48], ["Al", 4.38, -10.38, -4.45], ["Al", 4.48, -10.41, -1.49], ["Al", 4.47, -10.4, 1.51], ["Al", 4.36, -10.39, 4.47], ["Al", 4.38, -7.45, -4.36], ["Al", 4.46, -7.4, -1.51], ["Al", 4.47, -7.43, 1.51], ["Al", 4.47, -7.42, 4.47], ["Al", 4.46, -4.35, -7.43], ["Al", 4.58, -4.5, -4.49], ["Al", 4.46, -4.47, -1.52], ["Al", 4.43, -4.44, 1.5], ["Al", 7.44, -10.37, -7.53], ["Al", 4.45, -13.37, 1.51], ["Al", 4.46, -1.49, -1.5], ["Al", 4.48, -1.45, 1.51], ["Al", 7.45, -16.35, -4.44], ["Al", 7.48, -13.49, -4.47], ["Al", 7.45, -13.37, -1.49], ["Al", 7.43, -10.39, -1.39], ["Al", 7.43, -10.4, 1.39], ["Al", 7.55, -7.45, -7.52], ["Al", 7.43, -7.44, -1.39], ["Al", 7.44, -7.43, 1.49], ["Al", 7.41, -7.3, 4.48], ["Al", 10.4, -13.36, -4.47], ["Al", 7.33, -4.49, -7.42], ["Al", 7.44, -4.36, -4.48], ["Al", 7.43, -4.47, -1.5], ["Al", 7.44, -4.46, 1.47], ["Al", 7.43, -4.46, 4.46], ["Al", 7.45, -13.37, 1.49], ["Al", 7.43, -1.59, -1.49], ["Al", 7.43, -1.45, 1.48], ["Al", 10.4, -7.51, -7.43], ["Al", 10.42, -16.32, -4.46], ["Al", 10.41, -13.25, -1.5], ["Al", 10.51, -10.38, -4.46], ["Al", 10.4, -10.39, -1.51], ["Al", 10.4, -10.4, 1.5], ["Al", 10.51, -10.39, 4.46], ["Al", 10.51, -7.43, -4.47], ["Al", 10.4, -7.44, -1.51], ["Al", 10.4, -7.43, 1.5], ["Al", 10.4, -7.43, 4.45], ["Al", 13.37, -13.38, -4.48], ["Al", 10.4, -4.49, -4.37], ["Al", 10.4, -4.46, -1.5], ["Al", 10.41, -4.46, 1.49], ["Al", 10.41, -4.46, 4.45], ["Al", 10.4, -1.5, -4.48], ["Al", 10.4, -1.48, -1.5], ["Al", 10.38, -1.46, 1.47], ["Al", 13.38, -7.4, -7.45], ["Al", 10.38, 1.49, 1.48], ["Al", 13.38, -13.36, -1.48], ["Al", 13.4, -10.39, -4.47], ["Al", 13.39, -10.39, -1.49], ["Al", 13.4, -10.4, 1.5], ["Al", 13.39, -10.4, 4.46], ["Al", 13.37, -7.4, -4.49], ["Al", 13.4, -7.43, -1.48], ["Al", 13.39, -7.42, 1.47], ["Al", 13.39, -7.42, 4.46], ["Al", 13.38, -7.41, 7.44], ["Al", 13.49, -4.45, -7.46], ["Al", 13.38, -4.44, -4.48], ["Al", 13.41, -4.43, -1.5], ["Al", 13.39, -4.44, 1.47], ["Al", 13.38, -4.46, 4.46], ["Al", 16.36, -10.39, -4.47], ["Al", 13.4, -1.5, -4.47], ["Al", 13.28, -1.48, -1.49], ["Al", 13.4, -1.5, 1.46], ["Al", 13.39, -1.47, 4.47], ["Al", 13.39, 1.48, 1.47], ["Al", 16.36, -4.45, -7.45], ["Al", 16.36, -13.36, -1.5], ["Al", 16.36, -10.39, -1.5], ["Al", 16.37, -10.41, 1.51], ["Al", 1.48, -13.26, 1.49], ["Al", 16.38, -7.41, -4.47], ["Al", 16.37, -7.41, -1.51], ["Al", 1.48, -10.4, -1.47], ["Al", 1.49, -10.39, 1.49], ["Al", 1.49, -10.39, 4.47], ["Al", 16.26, -4.44, -4.47], ["Al", 16.39, -4.56, -1.53], ["Al", 1.49, -7.4, -1.49], ["Al", 1.49, -7.42, 1.48], ["Al", 4.48, -13.35, -7.43], ["Al", 16.39, -1.49, -4.57], ["Al", 1.49, -4.45, -1.38], ["Al", 1.5, -4.43, 1.51], ["Al", 1.49, -1.49, -1.49], ["Al", 4.47, -7.42, -10.52], ["S", 4.37, -7.33, -7.52], ["S", 7.43, -10.53, -4.43], ["S", 7.45, -10.41, 4.44], ["S", 7.47, -7.32, -4.45], ["S", 10.49, -4.38, -7.5], ["S", 1.44, -4.4, -4.41], ["Ru", 14.87, -2.96, 5.94], ["Ru", 17.84, -14.83, -2.98], ["Ru", 2.99, -14.83, -5.94], ["Ru", 2.98, -14.84, -2.98], ["Ru", 2.98, -11.87, -5.95], ["Ru", 2.98, -11.88, -2.96], ["Ru", 2.99, -11.89, 0.0], ["Ru", 2.98, -11.89, 2.99], ["Ru", 3.02, -8.85, -8.88], ["Ru", 3.14, -8.83, -6.06], ["Ru", 2.96, -8.91, -2.95], ["Ru", 2.98, -8.91, 0.0], ["Ru", 2.98, -8.9, 2.97], ["Ru", 3.05, -6.0, -8.88], ["Ru", 3.04, -5.99, -6.02], ["Ru", 2.88, -5.84, -3.1], ["Ru", 2.99, -5.95, 0.0], ["Ru", 2.97, -5.94, 2.98], ["Ru", 2.88, -3.09, -5.84], ["Ru", 2.93, -3.02, -3.02], ["Ru", 3.0, -2.96, 0.01], ["Ru", 2.99, 0.0, 0.01], ["Ru", 5.96, -14.83, -5.94], ["Ru", 5.96, -14.83, -2.97], ["Ru", 6.02, -11.81, -5.89], ["Ru", 6.03, -11.8, -3.04], ["Ru", 5.94, -11.91, 0.01], ["Ru", 6.02, -11.82, 3.05], ["Ru", 5.85, -8.81, -8.78], ["Ru", 6.18, -8.94, -5.72], ["Ru", 5.94, -8.93, -2.94], ["Ru", 5.92, -8.9, 0.02], ["Ru", 6.02, -8.98, 3.05], ["Ru", 6.01, -8.97, 5.88], ["Ru", 5.91, -5.97, -8.88], ["Ru", 5.88, -6.17, -6.02], ["Ru", 6.04, -6.04, -3.08], ["Ru", 5.94, -5.93, -0.01], ["Ru", 5.94, -5.94, 2.97], ["Ru", 5.95, -2.97, -5.95], ["Ru", 5.93, -2.98, -2.98], ["Ru", 5.93, -2.96, 0.01], ["Ru", 5.96, -2.97, 2.94], ["Ru", 6.0, 0.06, -0.06], ["Ru", 8.96, -14.87, -2.93], ["Ru", 8.85, -11.79, -5.87], ["Ru", 8.88, -11.8, -3.02], ["Ru", 8.93, -11.9, 0.01], ["Ru", 8.86, -11.82, 3.04], ["Ru", 8.94, -8.94, -5.94], ["Ru", 8.74, -8.91, -3.16], ["Ru", 8.94, -8.91, 0.0], ["Ru", 8.85, -8.97, 3.04], ["Ru", 8.85, -8.96, 5.88], ["Ru", 9.02, -5.83, -8.79], ["Ru", 8.8, -6.05, -5.85], ["Ru", 8.88, -6.03, -3.01], ["Ru", 8.94, -5.94, -0.01], ["Ru", 8.93, -5.94, 2.97], ["Ru", 9.03, -3.12, -6.07], ["Ru", 8.93, -2.97, -2.99], ["Ru", 8.93, -2.96, 0.0], ["Ru", 8.92, -2.96, 2.96], ["Ru", 8.86, 0.07, -0.08], ["Ru", 11.84, -14.9, -2.91], ["Ru", 11.91, -11.88, -5.95], ["Ru", 11.91, -11.89, -2.99], ["Ru", 11.91, -11.87, 0.02], ["Ru", 11.89, -11.88, 2.95], ["Ru", 11.93, -8.9, -5.97], ["Ru", 11.9, -8.91, -2.97], ["Ru", 11.89, -8.91, 0.0], ["Ru", 11.9, -8.9, 2.96], ["Ru", 11.89, -8.9, 5.96], ["Ru", 11.86, -5.89, -8.89], ["Ru", 11.76, -5.83, -6.06], ["Ru", 11.91, -5.94, -2.97], ["Ru", 11.9, -5.94, -0.01], ["Ru", 11.9, -5.94, 2.96], ["Ru", 11.89, -5.94, 5.94], ["Ru", 11.86, -3.0, -6.0], ["Ru", 11.91, -2.97, -3.0], ["Ru", 11.89, -2.98, 0.0], ["Ru", 11.9, -2.96, 2.97], ["Ru", 11.89, 0.0, 0.01], ["Ru", 11.9, -0.01, 2.95], ["Ru", 14.87, -14.84, -2.99], ["Ru", 14.87, -11.88, -2.98], ["Ru", 14.87, -11.87, 0.0], ["Ru", 14.91, -11.93, 3.02], ["Ru", 14.88, -8.89, -5.96], ["Ru", 14.88, -8.89, -2.99], ["Ru", 14.89, -8.91, 0.0], ["Ru", 14.86, -8.91, 2.97], ["Ru", 14.86, -8.92, 5.96], ["Ru", 14.86, -5.94, -5.96], ["Ru", 14.88, -5.93, -2.99], ["Ru", 14.88, -5.93, 0.0], ["Ru", 14.87, -5.93, 2.97], ["Ru", 14.88, -5.93, 5.95], ["Ru", 14.88, -2.96, -5.96], ["Ru", 15.0, -2.86, -2.88], ["Ru", 14.93, -2.92, -0.06], ["Ru", 14.86, -2.97, 2.98], ["Ru", 14.94, -0.07, -0.08], ["Ru", 14.85, 0.0, 2.96]]}, "run_times": ["relaxations with the learned potential PET-MAD, and not DFT, 4 runs (212 atoms): 23 to 31 s each on 4 vCPUs (AMD EPYC, Intel Xeon).", "PBEsol relaxation, in VASP, 5 runs (212 atoms): 563 to 3,883 s each on 32 vCPUs (AMD EPYC, Intel Xeon).", "r²SCAN single point with optical matrix elements, in VASP, 6 runs (212 atoms): 1,900 to 3,886 s each on 32 vCPUs (AMD EPYC).", "PBEsol single point with optical matrix elements, in VASP, 6 runs (212 atoms): 965 to 2,798 s each on 32 vCPUs (AMD EPYC, Intel Xeon).", "LDA single point with optical matrix elements, in VASP, 6 runs (212 atoms): 1,430 to 3,087 s each on 32 vCPUs (AMD EPYC, Intel Xeon)."]}